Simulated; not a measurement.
{"formula": "BaZn4", "space_group": "I4/mmm", "property": "Bader charges", "method": {"name": "r²SCAN, with Bader's analysis of the density", "program": "our DFT code", "known_error": "In our tests on over 100 crystals, our DFT code's and VASP's mean charges of an element differed by 0.01 e in the median, and by about 0.3 e at most, in perchlorates, where our DFT code's match a calculation with all the electrons."}, "notes": ["Sites are numbered by element in the order of the structure's list, and are given only where an element's atoms differ by 0.05 e or more.", "A Bader charge is not an oxidation state: in a salt it's usually smaller, and in an alloy it also counts how the atoms share the space.", "Our own script averages the atoms' charges, and gives any maximum of the density on a bond between two like atoms of a non-metal or metalloid to those atoms.", "Electrons between the atoms, as in an electride, count as an atom's unless the density has a maximum there."], "structure": {"cell": {"a": 4.485, "c": 10.945}, "sites": [["Ba", "2a", 0, 0, 0], ["Zn", "4d", 0, 0.5, 0.25], ["Zn", "4e", 0, 0, 0.3666]], "relaxed_in": "r²SCAN", "starting_structure": "a calculated one from the Open Quantum Materials Database"}, "values": {"mean_charges_e": {"Ba": 1.23, "Zn": -0.31}, "charges_of_unlike_sites_e": {"Zn1": -0.23, "Zn2": -0.39}, "mean_basin_volumes_Å3": {"Ba": 27.1, "Zn": 20.8}}, "ground_state": {"method": "r²SCAN", "program": "our DFT code", "energy_above_hull_meV_per_atom": 60, "magnetic_order": "none"}, "run_times": {"this_property": ["Our DFT code, r²SCAN single point with Bader charges (5 atoms, 864 k-points): 13 s on 4 vCPUs (AMD EPYC)."]}}